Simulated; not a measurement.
{"formula": "MgGaIO6", "space_group": "P-31c", "property": "refractive index and optical absorption", "method": {"name": "r²SCAN by independent particles, moved to HSE06's gap, without excitons, local fields, phonons or spin–orbit coupling", "program": "dft", "known_error": "In our tests on 54 crystals with direct gaps over 1.2 eV, it missed the refractive index measured below the gap by 3% on average, while Abbe numbers were about a quarter too high, and absorption near the edge was often only half the measured."}, "notes": ["If p, d or f levels of I form a band edge, spin–orbit coupling mixes them, which can brighten a weak or forbidden transition, though not one that parity forbids, and can shrink the spread between polarisations.", "The remaining notes are on the crystal's structure and ground state.", "The gap in r²SCAN is typically 20 to 30% too narrow, by our tests."], "structure": {"cell": {"a": 5.01, "c": 9.053}, "sites": [["Mg", "2b", 0, 0, 0], ["Ga", "2c", "1/3", "2/3", 0.25], ["I", "2d", "2/3", "1/3", 0.25], ["O", "12i", 0.0144, 0.362, 0.6344]], "relaxed_in": "r²SCAN", "starting_structure": "a calculated one from the Alexandria database"}, "values": {"refractive_index_at_long_wavelengths": 1.85, "electronic_permittivity": 3.41, "refractive_index_at_589_nm": 1.87, "refractive_index_at_589_nm_by_polarisation": {"across c": 1.9, "along c": 1.83}, "birefringence_at_long_wavelengths": 0.064, "birefringence_at_589_nm": 0.065, "abbe_number": 46, "onset_of_direct_absorption_at_1_per_μm_eV": 4.6, "onset_above_band_gap_eV": 0.26, "onset_of_direct_absorption_at_10_per_μm_eV": 5.42, "direct_absorption_at_589_nm_per_μm": 0, "efficiency_of_an_ideal_solar_cell_0.5_μm_thick_by_direct_absorption_percent": 0.0}, "ground_state": {"method": "r²SCAN", "program": "dft", "energy_above_hull_meV_per_atom": 0, "magnetic_order": "none"}, "notes_on_the_results": {"notes": ["Every transition is moved up by 1.23 eV, which makes the least direct gap 4.43 eV, as in HSE06. The band gap in HSE06 is 4.34 eV, and without phonons nothing is absorbed between the two.", "The transition across r²SCAN's least direct gap, at Γ, is weak: its Kane energy 2|p|²/m is 0.10 eV, as a mean over polarisations (0.15 across c and 0.00 along c). That is summed over the 2 transitions within about 0.03 eV of the lowest. The first transition at that point whose mean Kane energy is 1 eV or more lies 0.16 eV higher.", "Some polarisation reaches 1 per μm at 4.58 eV, and at 4.84 eV all of them do, a spread of 0.26 eV. By axis, it is first reached at 4.84 eV across c and 4.58 eV along c.", "Up to 11 eV, the mean ε₂, smoothed by 0.1 eV, has a peak of 1.8 at 6.4 eV.", "The onsets share the error of HSE06's gap. In our tests on crystals other than halides to which it gave 4 to 6 eV, HSE06 missed 14 measured band gaps by 0.4 eV on average, nearly always too narrow, and 28 edges of absorption by as much, either way."]}, "run_times": {"this_property": ["HSE06 single point with band energies (18 atoms, 32 k-points, bands at 1 k-point): 8 s on 16 vCPUs (AMD EPYC).", "r²SCAN single point with independent-particle optics (18 atoms, 108 k-points, 123 bands, k·p interpolation between the k-points): 30 s on 4 vCPUs (Intel Xeon).", "r²SCAN single point with independent-particle optics (18 atoms, 108 k-points, 1 k-point for the optics, 27 empty bands): 11 s on 4 vCPUs (Intel Xeon).", "Together these used 4.9 vCPU-minutes."]}}